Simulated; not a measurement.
{"formula": "Sr3Pd2Ag", "space_group": "Pnma", "property": "electric field gradients and quadrupole couplings", "method": {"name": "r²SCAN", "program": "our DFT code", "known_error": "In our tests on 74 crystals, 83 quadrupole couplings of various elements lay typically 10% from the measured ones, and within 25% four times in five, though small ones can be far off."}, "notes": ["The gradients are for atoms at rest. Vzz is the tensor's principal value of largest size. A coupling is the size of eQVzz/h, for the isotope's tabulated quadrupole moment Q (Stone, IAEA, INDC(NDS)-0833, 2021). A site's number counts its element's sites in the structure's order."], "caution": "Some of these results are doubtful; see the notes after them.", "values": {"sites": {"Sr1": {"Vzz_1e21_V_per_m2": 2.52, "asymmetry": 0.63, "isotope": "87Sr", "quadrupole_coupling_size_MHz": 18.6, "highest_NQR_line_MHz": 2.99}, "Sr2": {"Vzz_1e21_V_per_m2": 3.36, "asymmetry": 0.86, "isotope": "87Sr", "quadrupole_coupling_size_MHz": 24.8, "highest_NQR_line_MHz": 3.87}, "Sr3": {"Vzz_1e21_V_per_m2": 5.02, "asymmetry": 0.14, "isotope": "87Sr", "quadrupole_coupling_size_MHz": 37.0, "highest_NQR_line_MHz": 6.16}, "Pd1": {"Vzz_1e21_V_per_m2": -5.11, "asymmetry": 0.87, "Vzz_axis": "towards a neighbouring Ag", "isotope": "105Pd", "quadrupole_coupling_size_MHz": 81.5, "highest_NQR_line_MHz": 22.0}, "Pd2": {"Vzz_1e21_V_per_m2": -4.83, "asymmetry": 0.99, "isotope": "105Pd", "quadrupole_coupling_size_MHz": 77.1, "highest_NQR_line_MHz": 20.4}, "Ag": {"Vzz_1e21_V_per_m2": 10.9, "asymmetry": 0.22}}}, "structure": {"cell": {"a": 12.496, "b": 4.498, "c": 12.413}, "sites": [["Sr", "4c", 0.0547, 0.25, 0.1237], ["Sr", "4c", 0.2044, 0.25, 0.8099], ["Sr", "4c", 0.3794, 0.25, 0.0602], ["Pd", "4c", 0.3116, 0.25, 0.4946], ["Pd", "4c", 0.4822, 0.25, 0.8122], ["Ag", "4c", 0.1275, 0.25, 0.3722]], "relaxed_in": "r²SCAN", "starting_structure": "a calculated one from the Alexandria database"}, "ground_state": {"method": "r²SCAN", "program": "our DFT code", "energy_above_hull_meV_per_atom": 49, "magnetic_order": "none"}, "notes_on_the_results": {"notes": ["By Löwdin's projections, Pd1's d orbitals hold 9.51 electrons, and dxy + dx²−y² − (dxz + dyz)/2 − dz² is +0.02, with z along the axis of Vzz; Pd2's d orbitals hold 9.51 electrons, and dxy + dx²−y² − (dxz + dyz)/2 − dz² is +0.01, with z along the axis of Vzz. These counts move charge from anions to cations, so they compare only between sites with like neighbours, and to about 0.03 electron. A positive imbalance makes Vzz more positive, but uneven p orbitals, which aren't counted, often outweigh it.", "The gradient at Pd1 and Pd2 is what is left of large parts that cancel. In our repeats of gradients over 0.3 × 10²¹ V/m² that passed our other checks, our DFT code's and VASP's sizes differed by over a quarter at 3 of 36 sites of Pd and 12 of 55 of Pt.", "At Sr1, Sr2, Sr3 and Ag, a coarser mesh of k-points may change the gradient by up to a quarter, or by 0.04 × 10²¹ V/m² where it is small.", "Where the asymmetry is near 1, Vzz's sign and axis say little."]}, "run_times": {"this_property": ["Our DFT code, r²SCAN single point with electric field gradients, 2 runs (24 atoms): 34 s (126 k-points) and 70 s (264 k-points) on 16 vCPUs (Intel Xeon).", "Our DFT code, r²SCAN single point (24 atoms, 126 k-points): 65 s on 16 vCPUs (Intel Xeon).", "Together these used 45 vCPU-minutes."]}}